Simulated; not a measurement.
{"formula": "SrNiC2", "space_group": "Amm2", "property": "Raman spectrum", "method": {"name": "harmonic modes at Γ, from force constants, Born charges and Raman tensors by perturbation theory in r²SCAN, with Placzek's formula for a powder's areas at 532 nm and 300 K, off resonance", "program": "The DFT code, with our own scripts for the modes, their symmetries and their areas", "known_error": "In our tests on 40 insulators, half of 110 measured Raman lines were met within 1.4%, and nine in ten within 7%."}, "notes": ["Strongest means of largest area. Widths aren't calculated, and a narrow line may stand taller.", "Only a few kinds of bond are examined in naming a mode's motion, so it may also stretch others.", "Polar modes are given at their transverse frequencies, with only the Raman area that is scattered within about 15 cm⁻¹ of those. Their longitudinal and oblique waves scatter at other frequencies, and are left out of the lines, the total and the shares.", "Stability away from Γ wasn't calculated.", "The remaining notes are on the crystal's structure and ground state.", "In an intermetallic compound, boride, carbide or silicide of a transition metal, the gap in r²SCAN can be too wide as well as too narrow."], "caution": "Some of these results are doubtful; see the notes after them.", "values": {"lines_allowed_by_symmetry": 9, "strongest_line_cm-1": null, "strongest_line_percent_of_area": null, "strongest_line_efficiency_1e-9_per_cm_per_sr": null, "total_efficiency_1e-9_per_cm_per_sr": null, "lines": [{"frequency_cm-1": 163, "symmetry": "A1", "area_percent_of_strongest": null, "kinetic_energy_and_motion": "Sr 48%, Ni 44%"}, {"frequency_cm-1": 164, "symmetry": "B2", "area_percent_of_strongest": null, "kinetic_energy_and_motion": "Sr 48%, Ni 42%"}, {"frequency_cm-1": 177, "symmetry": "B1", "area_percent_of_strongest": null, "kinetic_energy_and_motion": "Ni 48%, Sr 47%"}, {"frequency_cm-1": 402, "symmetry": "B1", "area_percent_of_strongest": null, "kinetic_energy_and_motion": "C 81%, Ni 17%; shifts C₂ groups"}, {"frequency_cm-1": 450, "symmetry": "A2", "area_percent_of_strongest": null, "kinetic_energy_and_motion": "C 100%; turns C₂ groups"}, {"frequency_cm-1": 453, "symmetry": "B2", "area_percent_of_strongest": null, "kinetic_energy_and_motion": "C 76%, Ni 24%; shifts C₂ groups"}, {"frequency_cm-1": 458, "symmetry": "A1", "area_percent_of_strongest": null, "kinetic_energy_and_motion": "C 78%, Ni 22%; shifts C₂ groups"}, {"frequency_cm-1": 565, "symmetry": "B2", "area_percent_of_strongest": null, "kinetic_energy_and_motion": "C 100%; turns C₂ groups"}, {"frequency_cm-1": 1518, "symmetry": "A1", "area_percent_of_strongest": null, "kinetic_energy_and_motion": "C 100%; stretches C–C"}], "optical_modes_by_where_symmetry_allows_them": {"Raman": "A2", "Raman and infrared": "3A1 + 2B1 + 3B2"}, "mean_electronic_permittivity": 10.92}, "structure": {"cell": {"a": 4.01, "b": 4.573, "c": 6.119}, "sites": [["Sr", "2a", 0, 0, 0], ["Ni", "2b", 0.5, 0, 0.3805], ["C", "4e", 0.5, 0.1452, 0.6871]], "relaxed_in": "r²SCAN", "starting_structure": "a calculated one from the Alexandria database"}, "ground_state": {"method": "r²SCAN", "program": "dft", "energy_above_hull_meV_per_atom": 0, "magnetic_order": "none"}, "notes_on_the_results": {"notes": ["In r²SCAN the crystal has almost no gap, so any laser would be in resonance.", "In r²SCAN the least direct gap is only 0.48 eV, under our limit of 0.7 eV, below which a response of third order depends strongly on the gap, and may not be converged. So the lines' areas are unsettled, and nothing that rests on them counts as a value.", "By the unsettled areas, the line of largest area, at 1518 cm⁻¹ and of symmetry A1, has an efficiency of 18799 × 10⁻⁹ per cm and steradian, and 46% of the area of all the transverse lines. Together, they have 40514 × 10⁻⁹ per cm and steradian.", "The line at 458 cm⁻¹ is 74% as strong as the strongest, so the calculation's error could make them change places.", "In the vibration at 1518 cm⁻¹, with the largest move of an atom taken as 0.1 Å, the first-order changes of length include +0.20 Å for C–C (1.33 Å long), −0.08 to +0.04 Å for Ni–C (1.99 to 2.01 Å long) and −0.06 to +0.02 Å for Sr–C (2.82 to 2.85 Å long, and changing most at 2.82).", "With a least direct gap of only 0.48 eV in r²SCAN, the Raman strengths are rough, and in our test a gap of 1.2 eV gave ZnO the wrong strongest line. They grow fast as a gap narrows, so any error in the gap shows in them, and a laser of 2.33 eV that is near the real gap, or above it, gives other strengths, by resonance."]}, "run_times": {"this_property": ["r²SCAN DFPT Γ-point phonons, permittivity and Born charges with their ground state (4 atoms, 640 k-points, further k-points of its own for the field's response): 45 s on 16 vCPUs (Intel Xeon).", "r²SCAN DFPT Raman tensors and χ⁽²⁾ with their ground state (4 atoms, 6×6×6 k-mesh, 2,548-point k-mesh for the density and further k-points of its own for the field's response): 5.2 min on 16 vCPUs (Intel Xeon).", "Together these used 96 vCPU-minutes."]}}